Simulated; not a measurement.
{"formula": "CdS", "space_group": "R3m", "property": "spin–orbit splittings at the band edges", "method": {"name": "r²SCAN with spin–orbit coupling", "program": "dft", "known_error": "In our tests on 11 semiconductors with no atom heavier than tellurium, r²SCAN's split-off energies were typically 5% under the measured ones (in Carrier and Wei, arXiv:cond-mat/0403409), while its gaps are usually too narrow, and its spin splittings have had only one test against measurement (Sakano et al., arXiv:1205.3005)."}, "notes": ["The bands, and so the gap, were made self-consistent with spin–orbit coupling, with no atom moved.", "The remaining notes are on the crystal's structure and ground state.", "The gap in r²SCAN+rVV10 is typically 20 to 30% too narrow, by our tests."], "values": {"r²SCAN_gap_without_the_coupling_eV": 1.65, "r²SCAN_gap_with_the_coupling_eV": 1.63, "valence_top_at": "Γ", "conduction_bottom_at": "Γ", "valence_spin_splitting_meV": 0, "valence_spin_splitting_coefficient_α_eV_Å": "under 0.05", "conduction_spin_splitting_meV": 0, "conduction_spin_splitting_coefficient_α_eV_Å": "under 0.05"}, "measured": ["Measured on CdS (P63mc): band gap 2.42 eV.", "Measured on CdS (phase not stated): band gap 2.4 eV (direct, bulk).", "Measured on CdS (P63mc): band gap 2.5 eV."], "structure": {"cell": {"a": 4.142, "c": 50.553}, "sites": [["Cd", "3a", 0, 0, 0], ["Cd", "3a", 0, 0, 0.1333], ["Cd", "3a", 0, 0, 0.2666], ["Cd", "3a", 0, 0, 0.4], ["Cd", "3a", 0, 0, 0.5333], ["S", "3a", 0, 0, 0.0502], ["S", "3a", 0, 0, 0.1835], ["S", "3a", 0, 0, 0.3168], ["S", "3a", 0, 0, 0.4502], ["S", "3a", 0, 0, 0.5835]], "relaxed_in": "r²SCAN+rVV10", "starting_structure": "a calculated one from the Alexandria database"}, "ground_state": {"method": "r²SCAN+rVV10", "program": "dft", "energy_above_hull_meV_per_atom": 0, "magnetic_order": "none"}, "notes_on_the_results": {"notes": ["Without the coupling, neither edge is a threefold level that lies clear of the other bands, so no split-off energy is given.", "Spins at the valence edge: the band's two branches lie within 1 meV of each other. Near Γ they have no splitting that is linear in k, or one with a coefficient under 0.05 eV Å. The fit gives about 0.010, which is too small to be resolved here.", "Spins at the conduction edge: the band's two branches lie within 1 meV of each other. Near Γ they have no splitting that is linear in k, or one with a coefficient under 0.05 eV Å. The fit gives about 0.008, which is too small to be resolved here."]}, "run_times": {"this_property": ["r²SCAN single point, 2 runs (10 atoms): 10 s (49 k-points) and 20 s (196 k-points) on 4 vCPUs (AMD EPYC).", "r²SCAN single point with band energies, 2 runs (10 atoms, 49 k-points): 9 s (bands at 3 k-points) and 16 s (bands at 28 k-points) on 4 vCPUs (AMD EPYC).", "r²SCAN+SOC single point with band energies (10 atoms, 49 k-points, with a search for the band edges over many further k-points): 31 s on 16 vCPUs (AMD EPYC).", "Together these used 12 vCPU-minutes."]}}